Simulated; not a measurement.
{"molecule": "MnO3Cl", "what": "The cross section and rate for the ionisation of chlorotrioxomanganese by electrons, with its polarisability, in the gas", "formula": "ClMnO3", "about": "Each species is calculated as one molecule in vacuum, in its lowest form found. Molecules are chosen to fill series, and some have never been made.", "series": ["The ions of MnOₙCl, in the gas"], "method": {"structure": "The lowest form found of the neutral, a singlet, from starts that the learned potential OrbMol-v2 proposed. It was relaxed in ωB97X-D3(BJ), in PySCF.", "cross_section": "The binary-encounter-Bethe (BEB) model of Kim and Rudd (Phys. Rev. A 50, 3954), a formula with no fitted constant, on the binding and kinetic energies of Hartree–Fock orbitals from PySCF 2.15.1. Those are in def2-TZVP. The level with the largest share (94%) of the orbital that ωB97X-D3(BJ)'s ion lacks is moved to ωB97M-V's vertical ionisation energy, as is any that lies above that, and the others keep Hartree–Fock's energies, which are often too deep. The rates depend strongly on those levels, so they're rougher than the peak. It's the total over all the ions that a collision gives, but leaves out excitation followed by autoionisation. Orbitals of like energies are listed together. Atoms beyond Ne have that basis uncontracted, and SBKJC core potentials, after Huo and Kim (Chem. Phys. Lett. 319, 576). Ionisation from those cores is left out.", "on_G₀W₀'s_levels": "The same sum, on ωB97X-D3(BJ)'s orbitals in that basis, with their binding energies from PySCF's G₀W₀ (density-fitted, by analytic continuation), and with no level moved. Each estimates a band of the photoelectron spectrum, without spin–orbit coupling, though beyond about 20 eV a real band often breaks up into satellites. Levels that DFT puts deeper than 40 eV only keep DFT's energies, and are marked so. A level's make-up is Löwdin's, in the free atoms' orbitals.", "dipole_and_polarisability": "ωB97M-V without its VV10 term, in PySCF, with all electrons in x2c-TZVPPall and diffuse functions. The polarisability is the electronic part alone, from the dipole in small static fields."}, "checks_against_measurements": ["On 1 measured peak cross section of a transition metal's compound, BEB on Hartree–Fock's levels is off by 0.30 Å² (2.0%), but that is too few to judge. BEB on G₀W₀'s levels is off by 9.7%.", "The rates, and the cross sections away from the peak, aren't checked.", "On 23 measured first photoelectron bands of transition metals' compounds (mostly closed shells), G₀W₀ is off by a mean of 0.25 eV (2.6%) and at most 0.7 eV, which passes the limit of 5% that was set beforehand. Their deeper levels aren't checked.", "On 16 measured polarisabilities (of hydrides, halides, three metallocenes and OsO4), ωB97M-V is off by a mean of 0.31 Å³ (3.6%), which passes the limit of 6% that was set beforehand, as do its trends. It had no case like this one, so this counts as unchecked."], "doubts": ["Some of these results are doubtful; see the notes after them."], "vertical_ionisation_energy_eV": {"ωB97M-V": 12.12, "PBE0-D3(BJ)": 12.03, "r²SCAN-D4": 11.94, "B2GP-PLYP-D3(BJ)": 17.81, "CCSD(T)": 12.88}, "Hartree–Fock_orbitals_[binding_eV,kinetic_eV,electrons]": [[13.0, 34.2, 4, "moved to the ionisation energy"], [14.7, 47.1, 2], [15.3, 69.3, 2], [15.6, 51.0, 2], [15.9, 63.1, 4], [18.8, 95.1, 6], [20.1, 92.6, 4], [30.1, 17.1, 2], [36.9, 87.3, 6], [76.6, 95.0, 6], [114.7, 52.0, 2], [563.6, 794.8, 6]], "BEB_cross_section_Å²": {"15 eV": 0.48, "20 eV": 1.99, "30 eV": 4.81, "50 eV": 7.64, "70 eV": 8.64, "100 eV": 8.94, "200 eV": 7.83, "500 eV": 5.0, "1000 eV": 3.15}, "its_peak": {"eV": 97, "Å²": 8.95}, "BEB_rate_coefficient_for_Maxwellian_electrons_m³_per_s": {"kT = 2 eV": {"value": 7.1e-17, "with_the_methods'_highest_and_lowest_ionisation_energies": [6e-18, 7.8e-17]}, "kT = 3 eV": {"value": 8.2e-16, "with_the_methods'_highest_and_lowest_ionisation_energies": [1.6e-16, 8.7e-16]}, "kT = 5 eV": {"value": 7.1e-15, "with_the_methods'_highest_and_lowest_ionisation_energies": [2.6e-15, 7.4e-15]}, "kT = 10 eV": {"value": 4.7e-14, "with_the_methods'_highest_and_lowest_ionisation_energies": [2.5e-14, 4.7e-14]}}, "on_G₀W₀'s_levels": {"G₀W₀_levels_[binding_eV,kinetic_eV,electrons,make-up]": [[12.2, 36.2, 4, "78% Cl 3p, 22% O 2p"], [12.6, 70.8, 2, "100% O 2p"], [13.8, 58.9, 6, "81% O 2p"], [14.3, 44.3, 2, "51% Cl 3p, 36% O 2p"], [16.1, 102.5, 2, "45% O 2p, 44% Mn 3d"], [16.2, 102.5, 4, "48% Mn 3d, 45% O 2p"], [16.9, 101.8, 4, "50% O 2p, 44% Mn 3d"], [25.7, 17.6, 2, "92% Cl 3s"], [30.1, 91.7, 4, "87% O 2s"], [30.7, 83.0, 2, "80% O 2s"], [64.9, 93.6, 6, "98% Mn 3p", "DFT's"], [97.5, 51.1, 2, "96% Mn 3s", "DFT's"], [526.1, 793.9, 6, "100% O 1s", "DFT's"]], "BEB_cross_section_Å²": {"15 eV": 0.718, "20 eV": 2.83, "30 eV": 6.05, "50 eV": 9.23, "70 eV": 10.3, "100 eV": 10.5, "200 eV": 9.12, "500 eV": 5.79, "1000 eV": 3.63}, "its_peak": {"eV": 93, "Å²": 10.6}, "BEB_rate_coefficient_for_Maxwellian_electrons_m³_per_s": {"kT = 2 eV": 9.6e-17, "kT = 3 eV": 1.1e-15, "kT = 5 eV": 9.5e-15, "kT = 10 eV": 5.9e-14}, "agreement": "Its first level, at 12.24 eV, is 1% above ωB97M-V's vertical ionisation energy without its spin–orbit shift. Its peak is 18% above that on Hartree–Fock's levels, and its rate at kT = 3 eV is 37% above theirs."}, "in_ωB97M-V": {"dipole_moment_D": 0.07, "mean_polarisability_Å³": 8.41}, "atoms_in_ωB97X-D3(BJ)_Å": "Mn 0.000 0.000 0.000; O 0.363 -1.422 -0.453; O -1.508 0.153 0.253; O 0.529 1.063 -0.975; Cl 0.969 0.328 1.849", "notes_on_the_results": {"doubts": ["ωB97M-V is 0.76 eV from CCSD(T) for the vertical ionisation energy, so the main value is unsure.", "CCSD(T) is unsure, since its triples move it by 1.20 eV for the vertical ionisation energy.", "The double hybrid lies 5.69 eV outside the other functionals' range for the vertical ionisation energy. Either side may be wrong, as where one determinant describes a species badly.", "In ωB97M-V, MnO3Cl⁺ at the neutral's structure is a mixture of spins (⟨S²⟩ is 0.93, against 0.75 for a pure doublet), and no energy is corrected for that."]}, "run_times": ["ωB97X-D3(BJ) relaxations of a neutral species, with its vibrations, and its single points in four functionals and with spin–orbit coupling, and its ions at that structure, its Hartree–Fock orbitals and its dipole in small fields, in PySCF (5 atoms): 1,326 s on 4 vCPUs (AMD EPYC).", "a repeat of a neutral's Hartree–Fock orbitals, in PySCF (5 atoms): 18 s on 16 vCPUs (AMD EPYC).", "ωB97X-D3(BJ) single points of a neutral and its cation, with the neutral's Hartree–Fock orbitals and G0W0 levels, in PySCF (5 atoms): 72 s on 4 vCPUs (AMD EPYC)."]}